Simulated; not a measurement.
{"formula": "InMoOF2", "space_group": "P4/mmm", "property": "barrier to an ion's migration", "of": {"ion": "In", "charge": 1, "mechanism": "vacancy", "path": "the easiest"}, "method": {"name": "a search for hops in the learned potential PET-OMat, which gave no path to be calculated in r²SCAN+U (U = 2.7 eV on Mo)", "program": "UPET 0.3.1 and ASE 3.30", "known_error": "For vacancies of singly charged cations in eleven crystals in our tests, plain r²SCAN missed measured barriers by 0.1 eV on average, and at worst by 0.3 eV; none of those tests was on a magnet."}, "notes": ["Within one search, any second potential only recalculates the energies, with no atom moved, and its figures aren't given here.", "The remaining notes are on the crystal's structure and ground state.", "The gap in r²SCAN+U may be too narrow, but a U on Mo or W can also open a gap in a crystal that is really a metal.", "r²SCAN+U can choose the wrong magnetic order, or give one to a crystal that really has none."], "caution": "Some of these results are doubtful; see the notes after them.", "structure": {"cell": {"a": 4.263, "c": 4.103}, "sites": [["In", "1a", 0, 0, 0], ["Mo", "1d", 0.5, 0.5, 0.5], ["O", "1c", 0.5, 0.5, 0], ["F", "2e", 0, 0.5, 0.5]], "relaxed_in": "r²SCAN+U (U = 2.7 eV on Mo)", "starting_structure": "a calculated one from the Alexandria database"}, "values": {"barrier_eV": null}, "ground_state": {"method": "r²SCAN+U", "program": "dft", "energy_above_hull_meV_per_atom": 251, "magnetic_order": "antiferromagnetic"}, "notes_on_the_results": {"notes": ["No barrier is given, since the perfect crystal is unstable in the learned potential PET-OMat: relaxed from small random shifts, its atoms end up to 0.5 Å from their sites, and its energy falls by 50 meV per atom, which is too far for the search to follow hops between those sites. That rests on structures that the potential relaxed and DFT didn't.", "The remaining notes are on the crystal's structure and ground state.", "The lowest calculated mixture of competing phases rests on the fitted energy of Mo, with which that metal's compounds are usually off by 0.1 eV for each of its atoms, and seldom by over 0.3. Alloys and other metal-rich compounds of Mo are left out in r²SCAN+U, and one of them might lower the mixture."]}, "run_times": {"this_property": ["The learned potential PET-OMat, relaxations and nudged elastic bands for a vacancy's hops, unfinished (79 atoms): 36 s on 16 vCPUs (AMD EPYC)."]}}